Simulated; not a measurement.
{"formula": "WFeSn", "space_group": "F-43m", "property": "orbital make-up of the electronic states", "method": {"name": "r²SCAN, with Löwdin's projections of the states", "program": "our DFT code", "known_error": "In our tests on 61 crystals, our DFT code and VASP agreed within 0.05 eV on a centre and 1 point on a share nine times in ten, but another choice of orbitals often changes a share by 10 to 60% of itself, and typically moves a centre by 0.1 eV, or by 0.3 for an early metal's d and 0.7 for a metal's p."}, "notes": ["Our DFT code projects the states on free atoms' orbitals, made orthogonal by Löwdin's method, and our own script averages over energy, so counts and shares are approximate.", "A shell's centre is the mean energy of the middle 80% of its filled states, over all its element's atoms, and its marks are the means around their 10% and 90% points. Its count includes its share of the bonds, so a formally empty shell has one too.", "Energies are from the valence-band top, and states are counted down to −12 eV, or −17 for W 5d, Sn 5s and Sn 5p. A shell may have gaps between its marks, so its centre is a mean and needn't be a level. Weight in a distant band can pull a mark far out, and the centre too.", "The shares of the highest filled and the lowest empty state are means over any states that are degenerate with them. Those within 0.3 eV can differ, since a flatter band nearby can outweigh that state.", "The rest of the states lies in shells that aren't named, such as most elements' outer s, or in no orbital, as between the atoms. Most metals' empty p shells aren't projected on, so their neighbours' counts and shares take in part of that weight.", "These states are calculated without spin–orbit coupling, which would split Sn 5p and W 5d.", "The remaining notes are on the crystal's structure and ground state.", "In an intermetallic compound, boride, carbide or silicide of a transition metal, the gap in r²SCAN can be too wide as well as too narrow."], "structure": {"cell": {"a": 5.844}, "sites": [["W", "4a", 0, 0, 0], ["Fe", "4c", 0.25, 0.25, 0.25], ["Sn", "4b", 0.5, 0.5, 0.5]], "relaxed_in": "r²SCAN", "starting_structure": "a calculated one from the Open Quantum Materials Database"}, "values": {"filled_shells": {"W 5d": {"electrons_per_atom": 4.9, "centre_eV": -2.27, "lower_mark_eV": -4.9, "upper_mark_eV": -0.9}, "Fe 3d": {"electrons_per_atom": 7.0, "centre_eV": -1.57, "lower_mark_eV": -3.4, "upper_mark_eV": -0.4}, "Sn 5s": {"electrons_per_atom": 1.3, "centre_eV": -8.15, "lower_mark_eV": -9.5, "upper_mark_eV": -4.5}, "Sn 5p": {"electrons_per_atom": 3.0, "centre_eV": -3.27, "lower_mark_eV": -5.5, "upper_mark_eV": -0.9}}, "shares_within_0.3_eV_of_the_valence_band_top_percent": {"Fe 3d": 68, "W 5d": 16, "Sn 5p": 10, "the rest": 6}, "shares_within_0.3_eV_of_the_conduction_band_bottom_percent": {"W 5d": 87, "Sn 5p": 6, "Fe 3d": 5, "the rest": 2}, "shares_of_the_highest_filled_state_percent": {"Fe 3d": 71, "W 5d": 17, "Sn 5p": 5, "the rest": 6}, "shares_of_the_lowest_empty_state_percent": {"W 5d": 98, "the rest": 2}}, "ground_state": {"method": "r²SCAN", "program": "our DFT code", "energy_above_hull_meV_per_atom": 326, "magnetic_order": "none"}, "run_times": {"this_property": ["Our DFT code, r²SCAN single point with density of states (3 atoms, 9×9×9 k-mesh, 17×17×17 k-mesh for the density of states): 18 s on 4 vCPUs (Intel Xeon)."]}}